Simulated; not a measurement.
{"formula": "EuAs2O6", "space_group": "P-31m", "property": "electric field gradients and quadrupole couplings", "method": {"name": "r²SCAN", "program": "dft", "known_error": "In our tests on 74 crystals, none a known magnet or with a U, 83 quadrupole couplings lay typically 10% from the measured ones, but small ones can be far off, and in four salts with nearly degenerate d orbitals Fe's Mössbauer splittings were mostly 1.6 to 3 times too large."}, "notes": ["The gradients are for atoms at rest. Vzz is the tensor's principal value of largest size. A coupling is the size of eQVzz/h, for the isotope's tabulated quadrupole moment Q (Stone, IAEA, INDC(NDS)-0833, 2021).", "Spin–orbit coupling is left out, which can move the gradients at and beside Eu. In our tests it moved some heavy elements' by next to nothing, and Bi's in Bi₂Se₃ by over half.", "We haven't compared a gradient at Eu with measurement, so the known error doesn't cover it.", "The gradients are those of the magnetic state, whose order, uneven filling of the orbitals or slight distortion can give a site a gradient or an asymmetry that the structure's symmetry forbids. Where it makes a site's atoms differ, the largest is given. An NQR line leaves out the hyperfine field of that order, which would split it.", "The remaining notes are on the crystal's structure and ground state.", "r²SCAN can make the volume of a compound of divalent Eu 5% too small.", "Going by its formulas, the lowest mixture of competing phases holds more trivalent Eu than the crystal does. r²SCAN binds that ion too weakly, and so puts the crystal too low against that mixture, by up to about 70 meV per atom.", "r²SCAN can choose the wrong magnetic order in a metal."], "caution": "Some of these results are doubtful; see the notes after them.", "values": {"sites": {"Eu": {"Vzz_1e21_V_per_m2": -16.4, "asymmetry": 0.0, "isotope": "151Eu", "quadrupole_coupling_size_MHz": 359, "highest_NQR_line_MHz": 108}, "As": {"Vzz_1e21_V_per_m2": 1.05, "asymmetry": 0.0, "Vzz_axis": "along c", "isotope": "75As", "quadrupole_coupling_size_MHz": 7.91, "highest_NQR_line_MHz": 3.96}, "O": {"Vzz_1e21_V_per_m2": -10.9, "asymmetry": 0.96, "isotope": "17O", "quadrupole_coupling_size_MHz": 6.72, "highest_NQR_line_MHz": 1.79}}}, "structure": {"cell": {"a": 4.901, "c": 5.372}, "sites": [["Eu", "1a", 0, 0, 0], ["As", "2d", "1/3", "2/3", 0.5], ["O", "6k", 0.3822, 0, 0.3062]], "relaxed_in": "r²SCAN", "starting_structure": "a calculated one from the Open Quantum Materials Database"}, "ground_state": {"method": "r²SCAN", "program": "dft", "energy_above_hull_meV_per_atom": 48, "magnetic_order": "ferromagnetic", "kind_of_order_is_decided_in_this_method": false}, "notes_on_the_results": {"notes": ["By Löwdin's projections, As's p orbital along the axis of Vzz holds 0.65 electrons, and the two across it 0.66 each on average. These counts move charge from anions to cations, so they compare only between sites with like neighbours, and to about 0.03 electron. In our tests an imbalance of under 0.2 electron followed the gradient poorly.", "At Eu and O, a coarser mesh of k-points may change the gradient by up to a quarter, or by 0.04 × 10²¹ V/m² where it is small.", "Where the asymmetry is near 1, Vzz's sign and axis say little.", "The remaining notes are on the crystal's structure and ground state.", "Another structure of this formula, one built by analogy with a form of SrAs₂O₆, in space group P6_3/mcm, lies 6 meV per atom below the crystal.", "The magnetic order is undecided, since the lowest states are too close to rank with confidence.", "r²SCAN puts europium's filled 4f states too high, which often closes a gap, and then makes its magnetic order unreliable. In that functional the crystal's electrons nearly fill whole bands, so the real one may well be a semiconductor."]}, "run_times": {"this_property": ["r²SCAN single point with electric field gradients, 2 runs (9 atoms, spin-polarised): 69 s (1,620 k-points) and 2.0 min (3,600 k-points) on 16 vCPUs (Intel Xeon).", "r²SCAN single point (9 atoms, 800 k-points, spin-polarised): 5.1 min on 16 vCPUs (Intel Xeon).", "Together these used 2.2 vCPU-hours."]}}